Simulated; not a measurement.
{"formula": "Cd3O2S", "space_group": "Cc", "property": "Raman spectrum", "method": {"name": "harmonic modes at Γ, from force constants, Born charges and Raman tensors by perturbation theory in r²SCAN, with Placzek's formula for a powder's areas at 532 nm and 300 K, off resonance", "program": "The DFT code, with our own scripts for the modes, their symmetries and their areas", "known_error": "In our tests on 40 insulators, half of 110 measured Raman lines were met within 1.4%, and nine in ten within 7%."}, "notes": ["Strongest means of largest area. Widths aren't calculated, and a narrow line may stand taller.", "Only a few kinds of bond are examined in naming a mode's motion, so it may also stretch others.", "The remaining notes are on the crystal's structure and ground state.", "The gap of an oxide of Zn, Cd, In or tetravalent Sn in r²SCAN is often half the real one."], "caution": "Some of these results are doubtful; see the notes after them.", "values": {"lines_allowed_by_symmetry": 33, "strongest_line_cm-1": null, "strongest_line_percent_of_area": null, "strongest_line_efficiency_1e-9_per_cm_per_sr": null, "total_efficiency_1e-9_per_cm_per_sr": null, "lines": [{"frequency_cm-1": 40, "symmetry": "A″", "area_percent_of_strongest": null, "kinetic_energy_and_motion": "Cd 86%"}, {"frequency_cm-1": 46, "symmetry": "A′", "area_percent_of_strongest": null, "kinetic_energy_and_motion": "Cd 88%"}, {"frequency_cm-1": 56, "symmetry": "A″", "area_percent_of_strongest": null, "kinetic_energy_and_motion": "Cd 89%"}, {"frequency_cm-1": 59, "symmetry": "A′", "area_percent_of_strongest": null, "kinetic_energy_and_motion": "Cd 90%"}, {"frequency_cm-1": 72, "symmetry": "A″", "area_percent_of_strongest": null, "kinetic_energy_and_motion": "Cd 92%"}, {"frequency_cm-1": 74, "symmetry": "A′", "area_percent_of_strongest": null, "kinetic_energy_and_motion": "Cd 91%"}, {"frequency_cm-1": 91, "symmetry": "A″", "area_percent_of_strongest": null, "kinetic_energy_and_motion": "Cd 93%"}, {"frequency_cm-1": 93, "symmetry": "A′", "area_percent_of_strongest": null, "kinetic_energy_and_motion": "Cd 93%"}, {"frequency_cm-1": 95, "symmetry": "A′", "area_percent_of_strongest": null, "kinetic_energy_and_motion": "Cd 94%"}, {"frequency_cm-1": 101, "symmetry": "A″", "area_percent_of_strongest": null, "kinetic_energy_and_motion": "Cd 94%"}, {"frequency_cm-1": 131, "symmetry": "A″", "area_percent_of_strongest": null, "kinetic_energy_and_motion": "Cd 100%"}, {"frequency_cm-1": 134, "symmetry": "A′", "area_percent_of_strongest": null, "kinetic_energy_and_motion": "Cd 99%"}, {"frequency_cm-1": 165, "symmetry": "A″", "area_percent_of_strongest": null, "kinetic_energy_and_motion": "Cd 98%"}, {"frequency_cm-1": 171, "symmetry": "A″", "area_percent_of_strongest": null, "kinetic_energy_and_motion": "Cd 98%"}, {"frequency_cm-1": 172, "symmetry": "A′", "area_percent_of_strongest": null, "kinetic_energy_and_motion": "Cd 98%"}, {"frequency_cm-1": 238, "symmetry": "A′", "area_percent_of_strongest": null, "kinetic_energy_and_motion": "S 78%, Cd 18%"}, {"frequency_cm-1": 248, "symmetry": "A″", "area_percent_of_strongest": null, "kinetic_energy_and_motion": "S 81%"}, {"frequency_cm-1": 256, "symmetry": "A′", "area_percent_of_strongest": null, "kinetic_energy_and_motion": "S 77%, Cd 16%"}, {"frequency_cm-1": 264, "symmetry": "A″", "area_percent_of_strongest": null, "kinetic_energy_and_motion": "S 82%"}, {"frequency_cm-1": 277, "symmetry": "A′", "area_percent_of_strongest": null, "kinetic_energy_and_motion": "S 85%"}, {"frequency_cm-1": 284, "symmetry": "A″", "area_percent_of_strongest": null, "kinetic_energy_and_motion": "S 86%"}, {"frequency_cm-1": 349, "symmetry": "A′", "area_percent_of_strongest": null, "kinetic_energy_and_motion": "O 85%; stretches Cd–O"}, {"frequency_cm-1": 372, "symmetry": "A′", "area_percent_of_strongest": null, "kinetic_energy_and_motion": "O 88%; stretches Cd–O"}, {"frequency_cm-1": 374, "symmetry": "A″", "area_percent_of_strongest": null, "kinetic_energy_and_motion": "O 85%; stretches Cd–O"}, {"frequency_cm-1": 379, "symmetry": "A″", "area_percent_of_strongest": null, "kinetic_energy_and_motion": "O 92%; stretches Cd–O"}, {"frequency_cm-1": 391, "symmetry": "A′", "area_percent_of_strongest": null, "kinetic_energy_and_motion": "O 89%; stretches Cd–O"}, {"frequency_cm-1": 399, "symmetry": "A″", "area_percent_of_strongest": null, "kinetic_energy_and_motion": "O 90%; stretches Cd–O"}, {"frequency_cm-1": 401, "symmetry": "A′", "area_percent_of_strongest": null, "kinetic_energy_and_motion": "O 88%; stretches Cd–O"}, {"frequency_cm-1": 416, "symmetry": "A″", "area_percent_of_strongest": null, "kinetic_energy_and_motion": "O 94%; stretches Cd–O"}, {"frequency_cm-1": 426, "symmetry": "A′", "area_percent_of_strongest": null, "kinetic_energy_and_motion": "O 96%; stretches Cd–O"}, {"frequency_cm-1": 432, "symmetry": "A′", "area_percent_of_strongest": null, "kinetic_energy_and_motion": "O 97%; stretches Cd–O"}, {"frequency_cm-1": 439, "symmetry": "A″", "area_percent_of_strongest": null, "kinetic_energy_and_motion": "O 97%; stretches Cd–O"}, {"frequency_cm-1": 449, "symmetry": "A″", "area_percent_of_strongest": null, "kinetic_energy_and_motion": "O 98%; stretches Cd–O"}], "optical_modes_by_where_symmetry_allows_them": {"Raman and infrared": "16A′ + 17A″"}, "mean_electronic_permittivity": 6.55}, "structure": {"cell": {"a": 6.493, "b": 11.371, "c": 6.449, "beta": 108.76}, "sites": [["Cd", "4a", 0, 0.0804, 0], ["Cd", "4a", 0.0561, 0.2263, 0.5059], ["Cd", "4a", 0.0568, 0.3956, 0.0427], ["O", "4a", 0.4116, 0.2587, 0.6427], ["O", "4a", 0.4101, 0.4185, 0.1387], ["S", "4a", 0.4112, 0.0903, 0.1324]], "relaxed_in": "r²SCAN", "starting_structure": "a calculated one from the Alexandria database"}, "ground_state": {"method": "r²SCAN", "program": "dft", "energy_above_hull_meV_per_atom": 88, "magnetic_order": "none"}, "notes_on_the_results": {"notes": ["In r²SCAN the least direct gap is only 0.42 eV, under our limit of 0.7 eV, below which a response of third order depends strongly on the gap, and may not be converged. So the lines' areas are unsettled, and nothing that rests on them counts as a value.", "Its lines under 50 cm⁻¹ aren't counted among the strongest, in the shares or in the efficiencies. They lie close to the laser's own line, and their areas go nearly as the inverse square of an unsure frequency. As calculated, and in percent of the strongest line above 50 cm⁻¹, those areas are 10 at 40 and 10 at 46 cm⁻¹.", "By the unsettled areas, the line of largest area above 50 cm⁻¹, at 134 cm⁻¹ and of symmetry A′, has an efficiency of 2156 × 10⁻⁹ per cm and steradian, and 40% of the area of all the transverse lines above 50 cm⁻¹. Together, they have 5330 × 10⁻⁹ per cm and steradian.", "In the vibration at 134 cm⁻¹, with the largest move of an atom taken as 0.1 Å, the first-order changes of length include +0.02 to +0.03 Å for Cd–O (2.19 to 2.23 Å long, and changing most at 2.19) and −0.09 to −0.05 Å for Cd–S (2.51 to 2.55 Å long, and changing most at 2.55).", "For the three strongest lines above 50 cm⁻¹ by the unsettled areas, the sites with at least 15% of the kinetic energy are: Cd3 (42%), Cd1 (33%) and Cd2 (23%) in the A′ line at 134 cm⁻¹; S (85%) in the A′ line at 277 cm⁻¹; Cd3 (63%) and Cd2 (19%) in the A″ line at 56 cm⁻¹. An element's sites are numbered in the structure's order.", "With a least direct gap of only 0.42 eV in r²SCAN, the Raman strengths are rough, and in our test a gap of 1.2 eV gave ZnO the wrong strongest line. They grow fast as a gap narrows, so any error in the gap shows in them, and a laser of 2.33 eV that is near the real gap, or above it, gives other strengths, by resonance.", "Polar modes are given at their transverse frequencies, with only the Raman area that is scattered within about 15 cm⁻¹ of those. Their longitudinal and oblique waves scatter at other frequencies, up to 457 cm⁻¹, and are left out of the lines, the total and the shares.", "A separate calculation of its harmonic spectrum, by frozen waves, found no imaginary mode at its own wavevectors."]}, "run_times": {"this_property": ["r²SCAN DFPT Γ-point phonons, permittivity and Born charges with their ground state (12 atoms, 192 k-points, further k-points of its own for the field's response): 6.4 min on 16 vCPUs (Intel Xeon).", "r²SCAN DFPT Raman tensors and χ⁽²⁾ with their ground state (12 atoms, 4×4×4 k-mesh, 7×7×7 k-mesh for the density and further k-points of its own for the field's response): 25 min on 16 vCPUs (AMD EPYC).", "Together these used 8.3 vCPU-hours."]}}